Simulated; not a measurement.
{"material": "amorphous Ca₀.₇Si₀.₃O₁.₃ on GaN", "family": "amorphous insulators on GaN and silicon carbide", "design": {"channel": "GaN", "host": "Ca", "guest": "Si", "share": 0.3, "nitrogen": 0}, "what": "band alignment of amorphous Ca₀.₇Si₀.₃O₁.₃ on GaN(0001)", "method": "The line-up is the mean of 10 stacks in r²SCAN, and the insulator's edges are the median of 6 vibrating cells in dielectric-dependent PBE0. All were quenched with the learned potential PET-MAD. The channel's edges are HSE06's, with spin–orbit coupling. The code is our DFT code, but for the channel's lattice and spin–orbit shift and the permittivity, which are VASP's. The interfaces are abrupt, with no interlayer. A stack has a gap if r²SCAN gives it over 0.3 eV at its one k-point. The others are averaged in, and the barriers are unsound if they are the majority. VASP is version 6.6.1, in our patched build r9 for the channel, and our patched build r10 for the permittivity. Stacks and cells of the glass are tested by their structures, with limits of our own, and those that fail are left out of the means. A stack fails if no chain of bonds leads through its insulator, if it holds a molecule of N₂, or if it partly crystallised. A cell of the glass fails for either of the last two reasons, and also counts as partly crystallised if neighbouring cations' bond-order vectors q₆ overlap by over 0.5 on average. One with a bond between two anions is also run in r²SCAN on 2×2×2 k-points, and fails unless it has a gap of at least 0.5 eV there. Any that fail several tests are counted under only one. The method's own check against measurements was made without these tests. PET-MAD gives forces in two ways, as the gradient of its energy and by a quicker direct prediction, which needn't agree with it. The glass alone was quenched with the gradient. The stacks, and the glasses in the method's own check against measurements, were quenched with the direct forces. On average, the middles of the stacks' films are 80% as dense as the glass. The optical permittivity is from r²SCAN in VASP.", "check_against_measurements": {"summary": "Barriers for holes were compared with 18 photoemission values from three groups, mostly of simple oxides on GaN. A change of insulator within one group's values was 0.63 eV off, against 1.03 eV for predicting no change, but among the metal oxides alone it was hardly better than predicting no change. Barriers for electrons failed the same check (1.6 eV off, no better than no change), and oxynitrides, the interface's own dipole and the other properties are unchecked.", "properties": {"barrier for holes": {"bar": "missed, with an error in a change of 0.63 eV, where 0.5 was allowed and predicting no change gives 1.03", "least_change_taken_as_resolved": "0.65 eV"}}, "failed": {"barrier for electrons": "an error in a change of 1.63 eV, against a bar of 0.50 and 1.60 for predicting no change"}}, "known_limit": "Against 12 measured cases on GaN and SiC, ten of this method's conduction edges were within about 0.8 eV, as often high as low. MgO's was about 3 eV too low, and that of an oxide of Al and Ti 1.5 eV too high. So a change in the barrier for electrons between insulators was no better than predicting none.", "caveats": ["By our own rule, a cell is partly crystallised if its cations' strongest Bragg peak is over half a perfect crystal's. Glassy ones have 0.15 to 0.4 of it, and some lie between.", "The hybrid's gaps of these glasses can miss those of real films by about 2 eV either way. Silica's is 9.9 eV against a measured 8.9 (Afanas'ev and Stesmans, 2000), and MgO's barriers on GaN are 2.3 eV for holes and 0.1 for electrons, against a measured 1.2 and 2.8 (Supardan and colleagues, 2019)."], "percent_of_stacks_with_a_gap": 100.0, "channel_gap_ev": 3.154, "values": {"electron_barrier_ev": 2.37, "hole_barrier_ev": 0.92, "insulator_gap_ev": 6.445, "density_g_cm3": 2.873, "optical_permittivity": 2.85}, "standard_errors_of_sampling": {"electron_barrier_ev": 0.14, "hole_barrier_ev": 0.149, "insulator_gap_ev": 0.13, "density_g_cm3": 0.023, "optical_permittivity": 0.016}, "tests_of_the_structures": {"stacks": {"calculated": 10, "passed": 10}, "cells_of_the_glass": {"calculated": 6, "passed": 6}}, "definitions": "The barrier for holes is the channel's valence edge less the insulator's, and that for electrons is the insulator's conduction edge less the channel's. By our own rule, the glass's valence edge passes over one filled level for every 20 anions, which in oxides usually puts it 0.2 to 0.7 eV under the highest, and with nitrogen can put it further. Its conduction edge passes over up to as many empty levels that are spread over fewer than ten atoms.", "run_times": ["r²SCAN and HSE06 on the channel's crystal in our DFT code (4 atoms): 11 s on 16 vCPUs (Intel Xeon).", "melt and quench of the insulator on the channel with PET-MAD, 10 runs (292 atoms): 948 to 1,615 s each on 16 vCPUs (AMD EPYC, Intel Xeon).", "r²SCAN relaxation of the stack in our DFT code, 10 runs (382 atoms): 313 to 1,161 s each on 16 vCPUs (Intel Xeon).", "melt, quench and vibrations of the glass with PET-MAD, on its energy's gradient, 6 runs (115 atoms): 4,352 to 6,070 s each on 4 vCPUs (AMD EPYC).", "r²SCAN relaxation of the glass in our DFT code, 6 runs (115 atoms): 104 to 885 s each on 16 vCPUs (AMD EPYC, Intel Xeon).", "levels of the glass in our DFT code, once with HSE06 and twice with dielectric-dependent PBE0, 6 runs (115 atoms): 193 to 770 s each on 16 vCPUs (AMD EPYC, Intel Xeon)."]}